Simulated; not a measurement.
{"formula": "PdPt15Cu4", "space_group": "P4/mmm", "property": "electric field gradients and quadrupole couplings", "method": {"name": "r²SCAN", "program": "dft", "known_error": "In our tests on 74 crystals, 83 quadrupole couplings of various elements lay typically 10% from the measured ones, and within 25% four times in five, though small ones can be far off."}, "notes": ["Spin–orbit coupling is left out, which can move the gradients at and beside Pt. In our tests it moved some heavy elements' by next to nothing, and Bi's in Bi₂Se₃ by over half."], "caution": "Some of these results are doubtful; see the notes after them.", "structure": {"cell": {"a": 3.875, "c": 19.401}, "sites": [["Pd", "1a", 0, 0, 0], ["Pt", "1c", 0.5, 0.5, 0], ["Pt", "2e", 0, 0.5, 0.5], ["Pt", "2h", 0.5, 0.5, 0.2027], ["Pt", "2h", 0.5, 0.5, 0.4006], ["Pt", "4i", 0, 0.5, 0.1041], ["Pt", "4i", 0, 0.5, 0.3015], ["Cu", "2g", 0, 0, 0.2026], ["Cu", "2g", 0, 0, 0.401]], "relaxed_in": "r²SCAN", "starting_structure": "a calculated one from the Alexandria database"}, "values": {"sites": null}, "ground_state": {"method": "r²SCAN", "program": "dft", "energy_above_hull_meV_per_atom": 0, "magnetic_order": "none"}, "notes_on_the_results": {"notes": ["The gradients are for atoms at rest. Vzz is the tensor's principal value of largest size, in 10²¹ V/m², and η its asymmetry. A site's number counts its element's sites in the structure's order. None is given as a value, since a gradient at Pt didn't settle.", "The gradient at Pt1 didn't settle, since its Vzz of about −0.02 changes by 0.60 on a coarser mesh of k-points.", "At Pt2, Vzz = −4.94 at right angles to c and η = 0.03. A coarser mesh of k-points changes it by 21%.", "At Pt3, Vzz = −3.82 along c and η = 0. A coarser mesh of k-points changes it by 20%.", "At Pt4, Vzz = −5.36 along c and η = 0. A coarser mesh of k-points changes it by 15%.", "The gradient at Pt5 didn't settle, since its Vzz of about −1.01 changes by 0.47 on a coarser mesh of k-points.", "At Pt6, Vzz = −5.02 at right angles to c and η = 0.10. A coarser mesh of k-points changes it by 17%.", "By Löwdin's projections, Pt2's d orbitals hold 9.00 electrons, and dxy + dx²−y² − (dxz + dyz)/2 − dz² is +0.10, with z along the axis of Vzz; Pt4's d orbitals hold 9.00 electrons, and dxy + dx²−y² − (dxz + dyz)/2 − dz² is +0.10, with z along the axis of Vzz; Pt6's d orbitals hold 8.99 electrons, and dxy + dx²−y² − (dxz + dyz)/2 − dz² is +0.11, with z along the axis of Vzz. These counts move charge from anions to cations, so they compare only between sites with like neighbours, and to about 0.03 electron. A positive imbalance makes Vzz more positive, but uneven p orbitals, which aren't counted, often outweigh it.", "Vzz at other sites: Pd −2.88, Cu1 +0.25, Cu2 +0.05. Vzz at Cu is unsure, since it changes much with the k-points.", "At another element's site that isn't called unsure, a coarser mesh of k-points may change the gradient by up to a quarter, or by 0.04 × 10²¹ V/m² where it is small."]}, "run_times": {"this_property": ["r²SCAN single point with electric field gradients, 2 runs (20 atoms, 800 eV cutoff): 72 s (324 k-points) and 2.2 min (676 k-points) on 16 vCPUs (Intel Xeon).", "r²SCAN single point (20 atoms, 864 k-points): 83 s on 16 vCPUs (Intel Xeon).", "Together these used 76 vCPU-minutes."]}}